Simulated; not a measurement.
{"formula": "AgCuGeSe3", "space_group": "Cc", "property": "refractive index and optical absorption", "method": {"name": "r²SCAN by independent particles, moved to HSE06's gap, without excitons, local fields, phonons or spin–orbit coupling", "program": "dft", "known_error": "In our tests on 54 crystals with direct gaps over 1.2 eV, it missed the refractive index measured below the gap by 3% on average, while Abbe numbers were about a quarter too high, and absorption near the edge was often only half the measured."}, "notes": ["The onsets share the error of HSE06's gap. In our tests on 80 compounds of Cu or Ag, HSE06 missed the measured gap by 0.35 eV on average, and was usually too narrow.", "Coordinates of k are in the reciprocal axes of the conventional cell.", "The remaining notes are on the crystal's structure and ground state.", "r²SCAN puts Cu's and Ag's filled d levels too high, so such a compound's gap is typically 0.6 to 1.1 eV too narrow, and can close."], "caution": "Some of these results are doubtful; see the notes after them.", "structure": {"cell": {"a": 7.029, "b": 12.172, "c": 7.079, "beta": 111.36}, "sites": [["Ag", "4a", 0, 0.2505, 0], ["Cu", "4a", -0.0023, 0.0849, 0.4864], ["Ge", "4a", 0.0222, 0.417, 0.5151], ["Se", "4a", 0.3703, 0.0724, 0.6349], ["Se", "4a", 0.3823, 0.4305, 0.6252], ["Se", "4a", 0.4028, 0.2474, 0.103]], "relaxed_in": "r²SCAN", "starting_structure": "a calculated one from the Materials Project"}, "values": {"refractive_index_at_long_wavelengths": 3.77, "electronic_permittivity": 14.2, "refractive_index_at_589_nm": 2.97, "refractive_index_at_589_nm_by_polarisation": {"nearly perpendicular to the ab plane": 2.62, "along b": 3.13, "at 9° from a": 3.12}, "birefringence_at_long_wavelengths": 0.322, "birefringence_at_589_nm": 0.505, "abbe_number": null, "onset_of_direct_absorption_at_1_per_μm_eV": 0.46, "onset_above_band_gap_eV": 0.0, "onset_of_direct_absorption_at_10_per_μm_eV": 0.92, "direct_absorption_at_589_nm_per_μm": 26, "efficiency_of_an_ideal_solar_cell_0.5_μm_thick_by_direct_absorption_percent": 12.4}, "ground_state": {"method": "r²SCAN", "program": "dft", "energy_above_hull_meV_per_atom": 20, "magnetic_order": "none"}, "notes_on_the_results": {"notes": ["Every transition is moved up by 0.31 eV, which makes the least direct gap 0.46 eV, as in HSE06. That is also its band gap.", "The transition across r²SCAN's least direct gap, at a point near k = (0, 0.06, 0), is weak: its Kane energy 2|p|²/m is 0.99 eV, as a mean over polarisations. The first transition at that point whose mean Kane energy is 1 eV or more lies 2.53 eV higher.", "The polarisations' onsets lie close together: their spread, from where one reaches 1 per μm to where all do, is 0.01 eV.", "Up to 7 eV, the mean ε₂, smoothed, has peaks of 8.1 at 1.5 eV, 7.6 at 3.5 eV and 7.6 at 4.7 eV.", "Light of 589 nm lies above the direct gap, so the index there is the real part of a complex one, which we haven't tested and which can change fast with the wavelength. The mean index doesn't rise from 656 nm to 486, where it is 3.01 and 2.60, so it has no Abbe number.", "Sunlight (AM1.5G) offers 66.8 mA/cm² above the band gap of 0.45 eV, of which a film 500 nm thick on a mirror, with no reflection at its front, absorbs 66.5. With only the radiative loss of a perfect absorber with that gap, a film's efficiency would be 12.4%. That is as uncertain as the absorption near the edge.", "The shift exceeds the gap that it corrects, so the strength of the absorption near the edge is uncertain."]}, "run_times": {"this_property": ["HSE06 single point with band energies, 2 runs (12 atoms, 63 k-points): 72 s (bands at 5 k-points) and 80 s (bands at 4 k-points) on 16 vCPUs (AMD EPYC).", "HSE06 single point (12 atoms, 63 k-points): 3.0 min on 16 vCPUs (AMD EPYC).", "r²SCAN single point with independent-particle optics, 2 runs (12 atoms, 5×5×5 k-mesh): 73 s (1 k-point for the optics, 16 empty bands) and 27 min (53 empty bands) on 4 vCPUs (AMD EPYC).", "Together these used 3.4 vCPU-hours."]}}